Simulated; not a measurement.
{"formula": "Ba3CrN3", "space_group": "Cmcm", "property": "magnetic ground state among collinear orders", "method": {"name": "r²SCAN", "program": "dft", "known_error": "On metals of V to Ni other than oxides and halides in our tests, it told rightly whether a magnet has a net moment or is an antiferromagnet in 82 of 96, made strong magnets' net moments 14% too large on average, and gave moments to 13 of 22 that have no magnetic order. Its competing phases and elements may have used any of our builds. Put on one zero, their energies agreed within 0.13 meV per atom in nine of ten, but about one magnetic run in fifty ended in another state."}, "notes": ["The moments are spins alone, and a site's is that within a sphere whose radius is about 0.4 of its atom's shortest bond.", "Plain r²SCAN's moments in the antiferromagnetic metals that we tested were about right where the measured ones are large, but 1 to 2 μB too high where those are about 2 μB or less. Plain r²SCAN also gives moments, small or large, to many metals that have no magnetic order."], "caution": "Some of these results are doubtful; see the notes after them.", "structure": {"cell": {"a": 9.045, "b": 11.136, "c": 5.839}, "sites": [["Ba", "4c", 0, 0.1105, 0.25], ["Ba", "8g", 0.1999, 0.3823, 0.25], ["Cr", "4c", 0, 0.7067, 0.25], ["N", "4c", 0, 0.8659, 0.25], ["N", "8g", 0.1718, 0.6375, 0.25]], "relaxed_in": "r²SCAN", "starting_structure": "a guess, made by putting other elements into another crystal's structure, and relaxing or resizing it with learned potentials"}, "values": {"magnetic_order": "antiferromagnetic", "kind_of_order_is_decided_in_this_method": false, "net_moment_μB_per_formula_unit": 0.0, "site_moments_μB": {"Cr": [0.23, -0.23]}, "list_of_orders": [{"order": "the ground state's order (spins opposed in half of the Cr–Cr pairs at 5.44 Å, half at 5.47 Å and 1/6 at 7.19 Å)", "energy_meV_per_magnetic_atom": -0.8}, {"order": "parallel spins (0.3 μB on Cr)", "energy_meV_per_magnetic_atom": 0}, {"order": "spins opposed in all of the Cr–Cr pairs at 5.44 Å, half at 5.47 Å and 1/3 at 7.19 Å", "energy_meV_per_magnetic_atom": 0.9}, {"order": "spins opposed in half of the Cr–Cr pairs at 5.44 Å, half at 5.47 Å and half at 7.19 Å", "energy_meV_per_magnetic_atom": 2.3}]}, "ground_state": {"method": "r²SCAN", "program": "dft", "energy_above_hull_meV_per_atom": 125}, "notes_on_the_results": {"notes": ["By their coarse meshes of k-points, the list's energies can be several meV off.", "The crystal lies 125 meV per atom above another structure of this formula, one from the Materials Project in space group P6_3/m.", "The magnetic order is undecided, since the lowest states are too close to rank with confidence. One of them has a net moment of 0.6 μB per formula unit, and the values are for another. Spins are opposed in half of the Cr–Cr pairs at 5.45 Å and in half at 5.47 Å. The spins form (001) layers 2.9 Å apart, two up and two down. DFT often gives a metal weak moments that the real one lacks, so this one's may not be real.", "This is the lowest state found from 15 collinear starts. The list's distances and energies, per Cr, are from rougher runs with fewer k-points, on the structure relaxed from parallel spins. With the two compared states relaxed and with the full k-points, this state lies 3.1 meV per Cr below parallel spins. The list leaves out further states, from +4.4 up."]}}